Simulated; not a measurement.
{"material": "V₃Pt on AlAs(001)", "family": "metallic compounds on III–V and II–VI semiconductors", "design": {"semiconductor": "AlAs", "face": "(001)", "contact": "V3Pt"}, "name": "V₃Pt on AlAs(001)", "semiconductor": "AlAs", "semiconductor_face": "(001)", "contact": "V3Pt", "contact_structure": "relaxed from COD 1538794", "contact_space_group": "Pm-3n", "spin": "none, so any magnetic order is left out", "terminating_element": null, "segregated_element": null, "method": "Periodic cells of alternating semiconductor and contact, each with two interfaces and its own orientation of the contact, which takes the strain. The learned potential PET-MAD chose each cell's endings and arrangement. Our DFT code then relaxed all but the semiconductor's middle in r²SCAN (PAW, 480 eV). A barrier joins r²SCAN's Fermi level to the bulk's HSE06 band edges through the electrostatic potential in that middle, with spin–orbit coupling in the valence edge. It and the interface energy are means of the cell's two interfaces. The interface energy is against the bulk semiconductor and the strained contact, whose strain energy is the learned potential's, at the chemical potentials given, which are in the middle of any range that is left free, and against the pure element for any added atoms. That with no reservoir has each cell at the potentials that favour it least, of those that the two crystals allow. A relaxation has settled once its forces are under 0.12 eV/Å and the next step promises under 0.03 eV, or once they are under 0.35 eV/Å and two steps have gained under 0.03 eV.", "check_against_measurements": {"summary": "This method failed its comparison with measurements on such contacts. Against 47 published barriers of cleanly laid contacts on III–V crystals, nearly all pure metals and two on an antimony-covered face, it was 0.30 eV off (root mean square), and 0.19 eV too low on average. The difference between two contacts on one crystal was 0.22 eV off, which is worse than the 0.17 eV of predicting none, though the difference between two semiconductors under one metal did beat that. These compounds, the ordered alloys and interface energies are unchecked. So these values are this method's, and aren't known to be a real contact's.", "properties": {}}, "notes": ["with one cell, the barrier is that of the arrangement found, and another search could give a different one", "arsenic's chemical potential is against its layers as r²SCAN relaxed them, which lie much further apart than in grey arsenic", "every interface is clean and at 0 K; the search lets the outer 3 to 4 Å of each crystal mix, which for a reactive metal can take up most or all of the contact, as that may be only 11 Å thick", "the search is short and can miss the lowest arrangement, and the barriers have no image lowering or band bending", "the k-mesh is shifted to leave out the zone's centre, so states at a band's very edge aren't sampled; a negative barrier means that the Fermi level lies in the band, and its size is rough", "VASP supplied the band edges' small steps from the k-mesh to the true extrema, and the spin–orbit shift"], "caution": "Some of these results are doubtful; see the notes after them.", "electron_barrier_eV": 0.99, "hole_barrier_eV": 1.0, "hse06_band_gap_eV": 1.99, "interface_energy_J_per_m2": 1.13, "interface_energy_with_no_reservoir_J_per_m2": 2.0, "values_are": "means over the cells", "cells_without_a_result": 0, "barrier_standard_error_eV": 0.14, "barrier_standard_error_is": "from the 0.14 eV by which such a contact's cells usually scatter", "chemical_potentials_against_the_elements_eV": {"Al": -0.63, "As": -0.63, "V": -0.32, "Pt": -0.97}, "cells": [{"contact_face": "(110)", "contact_strains_percent": [2.8, -3.1], "area_angstrom2": 96.7, "formula": "Al47As54Pt18V73", "electron_barrier_eV": 0.99, "hole_barrier_eV": 1.0, "interface_energy_J_per_m2": 1.13, "k_mesh": [4, 2, 1], "largest_force_eV_per_angstrom": 0.036, "relaxation_settled": true, "thickest_mixed_layer_angstrom": 1.0, "contact_atoms": 91, "contact_atoms_over_3.6_angstrom_from_the_semiconductors": 54, "structure_from_the_learned_potential": {"lattice_angstrom": [[8.028, 0.0, 0.0], [0.0, 12.041, 0.0], [1.334, -2.145, 36.5]], "species": ["Pt", "Pt", "Pt", "Pt", "Pt", "Pt", "V", "V", "V", "V", "V", "V", "V", "V", "V", "V", "V", "V", "V", "V", "V", "V", "V", "V", "As", "As", "As", "As", "As", "As", "Al", "Al", "Al", "Al", "Al", "Al", "As", "As", "As", "As", "As", "As", "Al", "Al", "Al", "Al", "Al", "Al", "As", "As", "As", "As", "As", "As", "Al", "Al", "Al", "Al", "Al", "Al", "As", "As", "As", "As", "As", "As", "Al", "Al", "Al", "Al", "Al", "Al", "As", "As", "As", "As", "As", "As", "Al", "Al", "Al", "Al", "Al", "Al", "As", "As", "As", "As", "As", "As", "Al", "Al", "Al", "Al", "Al", "Al", "As", "As", "As", "As", "As", "As", "Al", "Al", "Al", "Al", "Al", "Al", "As", "As", "As", "As", "As", "As", "Al", "Al", "Al", "Al", "Al", "V", "As", "As", "As", "As", "As", "As", "V", "V", "V", "V", "V", "V", "V", "V", "V", "V", "V", "V", "V", "V", "V", "V", "V", "V", "Pt", "Pt", "Pt", "Pt", "Pt", "Pt", "V", "V", "V", "V", "V", "V", "V", "V", "V", "V", "V", "V", "V", "V", "V", "V", "V", "V", "Pt", "Pt", "Pt", "Pt", "Pt", "Pt", "V", "V", "V", "V", "V", "V", "V", "V", "V", "V", "V", "V", "V", "V", "V", "V", "V", "V"], "cartesian_positions_angstrom": [[2.052, 2.115, -15.054], [6.05, 2.096, -15.051], [7.412, 6.138, -15.003], [0.688, 10.114, -15.0], [3.362, 6.109, -14.97], [4.735, 10.143, -14.968], [0.048, 0.592, -14.237], [0.024, 3.622, -14.24], [5.336, 7.63, -14.178], [2.759, 8.627, -14.176], [5.414, 4.624, -14.186], [2.683, 11.632, -14.175], [4.05, 2.099, -13.374], [0.026, 8.125, -13.332], [5.383, 0.1, -13.327], [2.713, 4.106, -13.325], [6.709, 10.158, -13.214], [1.39, 6.092, -13.203], [1.374, 10.623, -12.472], [6.728, 5.638, -12.477], [1.373, 1.685, -12.477], [6.73, 2.524, -12.476], [4.036, 6.477, -12.273], [4.042, 9.76, -12.257], [2.036, 8.167, -11.848], [6.044, 8.079, -11.838], [4.768, 4.005, -11.847], [7.47, 0.144, -11.834], [3.343, 0.196, -11.824], [0.63, 4.065, -11.829], [2.567, 6.025, -10.072], [6.094, 2.12, -10.009], [5.432, 10.011, -9.967], [1.957, 1.891, -9.976], [5.388, 6.129, -9.892], [2.646, 9.932, -9.866], [5.939, 0.034, -8.619], [2.113, 3.991, -8.619], [2.03, 7.937, -8.505], [6.023, 4.104, -8.515], [1.997, 11.944, -8.504], [5.988, 8.085, -8.471], [0.061, 4.058, -7.165], [7.968, 12.003, -7.146], [0.005, 8.027, -7.12], [3.997, 0.016, -7.081], [4.039, 4.001, -7.074], [4.0, 8.021, -7.033], [4.014, 2.005, -5.663], [4.013, 6.002, -5.653], [4.012, 10.05, -5.662], [8.029, 2.013, -5.742], [8.039, 6.024, -5.693], [8.018, 10.029, -5.691], [6.021, 10.034, -4.257], [6.021, 2.007, -4.257], [6.021, 6.021, -4.257], [2.007, 10.034, -4.257], [2.007, 2.007, -4.257], [2.007, 6.021, -4.257], [6.021, 0.0, -2.838], [6.021, 4.014, -2.838], [6.021, 8.028, -2.838], [2.007, 12.041, -2.838], [2.007, 4.014, -2.838], [2.007, 8.028, -2.838], [0.0, 8.028, -1.419], [0.0, 0.0, -1.419], [0.0, 4.014, -1.419], [4.014, 8.028, -1.419], [4.014, 0.0, -1.419], [4.014, 4.014, -1.419], [0.0, 10.034, 0.0], [0.0, 2.007, 0.0], [0.0, 6.021, 0.0], [4.014, 10.034, 0.0], [4.014, 2.007, 0.0], [4.014, 6.021, 0.0], [2.007, 6.021, 1.419], [2.007, 10.034, 1.419], [2.007, 2.007, 1.419], [6.021, 6.021, 1.419], [6.021, 10.034, 1.419], [6.021, 2.007, 1.419], [2.007, 8.028, 2.838], [2.007, 0.0, 2.838], [2.007, 4.014, 2.838], [6.021, 8.028, 2.838], [6.021, 0.0, 2.838], [6.021, 4.014, 2.838], [4.014, 4.014, 4.257], [4.014, 8.028, 4.257], [4.014, 0.0, 4.257], [8.028, 4.014, 4.257], [8.028, 8.028, 4.257], [8.028, 0.0, 4.257], [3.995, 6.014, 5.702], [4.036, 10.048, 5.722], [4.001, 2.001, 5.696], [8.023, 6.036, 5.674], [8.043, 10.02, 5.682], [8.029, 2.004, 5.654], [6.026, 5.998, 7.081], [6.037, 1.962, 7.073], [1.976, 5.998, 7.112], [1.979, 1.96, 7.104], [2.002, 10.109, 7.118], [6.068, 10.11, 7.134], [5.998, 3.99, 8.472], [1.76, 3.998, 8.523], [5.948, 8.027, 8.516], [2.07, 8.037, 8.534], [6.33, 0.032, 8.588], [1.921, 0.009, 8.603], [4.141, 0.054, 9.672], [3.884, 3.904, 9.684], [8.015, 8.016, 9.795], [4.014, 8.011, 10.109], [7.809, 3.406, 10.123], [0.139, 0.574, 10.499], [0.662, 10.095, 11.378], [3.473, 5.862, 11.416], [7.429, 5.979, 11.417], [4.651, 10.114, 11.428], [2.123, 1.912, 11.435], [6.008, 1.861, 11.444], [1.402, 4.449, 12.077], [1.437, 7.518, 12.078], [6.717, 11.523, 12.119], [6.667, 8.493, 12.118], [4.1, 3.438, 12.181], [4.014, 0.419, 12.252], [4.05, 7.978, 12.866], [6.751, 3.958, 12.933], [1.353, 12.012, 12.948], [0.042, 1.987, 12.943], [5.442, 5.968, 13.029], [2.656, 9.979, 13.028], [8.025, 9.485, 13.767], [0.084, 6.496, 13.773], [2.704, 5.474, 13.79], [5.366, 10.459, 13.848], [2.693, 2.456, 13.845], [5.4, 1.461, 13.875], [6.049, 7.983, 14.67], [2.051, 7.974, 14.663], [7.398, 11.994, 14.678], [0.703, 3.983, 14.668], [4.738, 3.973, 14.702], [3.354, 11.988, 14.732], [6.732, 5.496, 15.527], [1.357, 1.488, 15.526], [4.037, 9.488, 15.524], [6.744, 2.449, 15.523], [1.359, 10.466, 15.533], [4.056, 6.473, 15.525], [4.048, 1.967, 16.365], [6.723, 9.988, 16.356], [1.375, 5.976, 16.36], [5.388, 11.992, 16.403], [8.06, 7.978, 16.378], [2.714, 3.98, 16.395], [5.395, 4.466, 17.244], [0.035, 0.441, 17.24], [2.709, 8.47, 17.223], [0.04, 3.496, 17.239], [2.698, 11.51, 17.261], [5.385, 7.493, 17.235], [6.061, 1.973, 18.072], [0.691, 9.972, 18.081], [3.382, 5.983, 18.083], [2.047, 1.978, 18.079], [4.712, 9.982, 18.074], [7.396, 5.983, 18.085], [4.056, 3.495, 18.942], [6.718, 11.511, 18.908], [1.363, 7.489, 18.94], [4.049, 0.442, 18.91], [6.712, 8.463, 18.95], [1.381, 4.469, 18.943], [1.368, 11.997, 19.732], [4.046, 7.98, 19.776], [6.72, 3.977, 19.775], [2.705, 9.981, 19.792], [5.384, 5.98, 19.812], [8.061, 1.973, 19.789], [2.705, 2.459, 20.639], [5.378, 10.467, 20.617], [0.016, 6.47, 20.648], [5.393, 1.495, 20.618], [0.036, 9.502, 20.642], [2.724, 5.493, 20.65]]}, "structure_relaxed_in_r2scan": {"lattice_angstrom": [[8.028, 0.0, 0.0], [0.0, 12.041, 0.0], [1.336, -2.147, 36.478]], "species": ["Pt", "Pt", "Pt", "Pt", "Pt", "Pt", "V", "V", "V", "V", "V", "V", "V", "V", "V", "V", "V", "V", "V", "V", "V", "V", "V", "V", "As", "As", "As", "As", "As", "As", "Al", "Al", "Al", "Al", "Al", "Al", "As", "As", "As", "As", "As", "As", "Al", "Al", "Al", "Al", "Al", "Al", "As", "As", "As", "As", "As", "As", "Al", "Al", "Al", "Al", "Al", "Al", "As", "As", "As", "As", "As", "As", "Al", "Al", "Al", "Al", "Al", "Al", "As", "As", "As", "As", "As", "As", "Al", "Al", "Al", "Al", "Al", "Al", "As", "As", "As", "As", "As", "As", "Al", "Al", "Al", "Al", "Al", "Al", "As", "As", "As", "As", "As", "As", "Al", "Al", "Al", "Al", "Al", "Al", "As", "As", "As", "As", "As", "As", "Al", "Al", "Al", "Al", "Al", "V", "As", "As", "As", "As", "As", "As", "V", "V", "V", "V", "V", "V", "V", "V", "V", "V", "V", "V", "V", "V", "V", "V", "V", "V", "Pt", "Pt", "Pt", "Pt", "Pt", "Pt", "V", "V", "V", "V", "V", "V", "V", "V", "V", "V", "V", "V", "V", "V", "V", "V", "V", "V", "Pt", "Pt", "Pt", "Pt", "Pt", "Pt", "V", "V", "V", "V", "V", "V", "V", "V", "V", "V", "V", "V", "V", "V", "V", "V", "V", "V"], "cartesian_positions_angstrom": [[2.027, 2.104, -15.037], [6.061, 2.092, -15.036], [7.386, 6.11, -15.007], [0.709, 10.124, -15.009], [3.384, 6.11, -14.978], [4.709, 10.126, -14.979], [0.014, 0.574, -14.228], [0.047, 3.623, -14.228], [5.356, 7.624, -14.144], [2.741, 8.616, -14.149], [5.391, 4.599, -14.18], [2.699, 11.639, -14.172], [4.047, 2.091, -13.375], [0.03, 8.115, -13.363], [5.393, 0.092, -13.31], [2.697, 4.096, -13.304], [6.712, 10.159, -13.26], [1.383, 6.074, -13.241], [1.373, 10.568, -12.468], [6.716, 5.669, -12.461], [1.36, 1.698, -12.463], [6.727, 2.481, -12.46], [4.038, 6.493, -12.289], [4.053, 9.73, -12.278], [2.035, 8.118, -11.849], [6.06, 8.123, -11.835], [4.77, 4.0, -11.846], [7.49, 0.091, -11.825], [3.328, 0.177, -11.826], [0.599, 4.089, -11.823], [2.666, 6.1, -9.984], [6.144, 2.087, -9.984], [5.369, 9.96, -9.917], [1.906, 1.943, -9.967], [5.468, 6.102, -9.933], [2.604, 9.984, -9.914], [5.969, -0.001, -8.62], [2.087, 4.037, -8.622], [2.034, 8.003, -8.496], [6.015, 4.079, -8.52], [2.014, 11.99, -8.514], [5.988, 8.047, -8.463], [0.048, 4.057, -7.154], [7.991, 12.009, -7.14], [0.006, 8.031, -7.116], [4.012, 0.022, -7.087], [4.028, 3.998, -7.082], [4.003, 8.024, -7.028], [4.015, 2.008, -5.661], [4.013, 5.999, -5.652], [4.013, 10.057, -5.659], [8.029, 2.014, -5.736], [8.037, 6.027, -5.688], [8.021, 10.032, -5.685], [6.021, 10.034, -4.257], [6.021, 2.007, -4.257], [6.021, 6.021, -4.257], [2.007, 10.034, -4.257], [2.007, 2.007, -4.257], [2.007, 6.021, -4.257], [6.021, 0.0, -2.838], [6.021, 4.014, -2.838], [6.021, 8.028, -2.838], [2.007, 12.041, -2.838], [2.007, 4.014, -2.838], [2.007, 8.028, -2.838], [0.0, 8.028, -1.419], [0.0, 0.0, -1.419], [0.0, 4.014, -1.419], [4.014, 8.028, -1.419], [4.014, 0.0, -1.419], [4.014, 4.014, -1.419], [0.0, 10.034, 0.0], [0.0, 2.007, 0.0], [0.0, 6.021, 0.0], [4.014, 10.034, 0.0], [4.014, 2.007, 0.0], [4.014, 6.021, 0.0], [2.007, 6.021, 1.419], [2.007, 10.034, 1.419], [2.007, 2.007, 1.419], [6.021, 6.021, 1.419], [6.021, 10.034, 1.419], [6.021, 2.007, 1.419], [2.007, 8.028, 2.838], [2.007, 0.0, 2.838], [2.007, 4.014, 2.838], [6.021, 8.028, 2.838], [6.021, 0.0, 2.838], [6.021, 4.014, 2.838], [4.014, 4.014, 4.257], [4.014, 8.028, 4.257], [4.014, 0.0, 4.257], [8.028, 4.014, 4.257], [8.028, 8.028, 4.257], [8.028, 0.0, 4.257], [4.009, 6.02, 5.687], [4.029, 10.047, 5.71], [3.997, 2.003, 5.682], [8.036, 6.041, 5.665], [8.031, 10.021, 5.679], [8.025, 2.006, 5.656], [6.038, 6.026, 7.075], [6.024, 1.975, 7.078], [1.995, 6.013, 7.103], [1.981, 1.971, 7.107], [1.997, 10.11, 7.112], [6.053, 10.118, 7.137], [6.024, 4.022, 8.458], [1.808, 4.016, 8.506], [5.95, 8.04, 8.531], [2.096, 8.049, 8.531], [6.284, 0.048, 8.593], [1.906, 0.011, 8.589], [4.1, 0.01, 9.69], [3.921, 3.992, 9.689], [8.038, 8.001, 9.772], [4.024, 8.022, 10.132], [7.841, 3.353, 10.05], [0.112, 0.645, 10.47], [0.644, 10.096, 11.394], [3.463, 5.872, 11.41], [7.451, 5.939, 11.422], [4.634, 10.12, 11.419], [2.084, 1.875, 11.426], [6.045, 1.889, 11.456], [1.4, 4.388, 12.086], [1.4, 7.544, 12.12], [6.705, 11.526, 12.122], [6.681, 8.466, 12.127], [4.061, 3.383, 12.183], [4.039, 0.461, 12.286], [4.043, 7.968, 12.882], [6.754, 3.932, 12.943], [1.362, 12.011, 12.962], [0.046, 1.964, 13.029], [5.44, 5.964, 13.05], [2.646, 9.978, 13.055], [8.04, 9.471, 13.777], [0.049, 6.485, 13.794], [2.72, 5.445, 13.779], [5.343, 10.455, 13.838], [2.659, 2.431, 13.835], [5.414, 1.461, 13.898], [6.054, 7.991, 14.69], [2.033, 7.945, 14.682], [7.388, 11.954, 14.689], [0.706, 4.0, 14.696], [4.72, 3.949, 14.697], [3.368, 11.994, 14.746], [6.714, 5.483, 15.51], [1.354, 1.462, 15.54], [4.026, 9.469, 15.513], [6.749, 2.455, 15.53], [1.37, 10.448, 15.517], [4.056, 6.472, 15.505], [4.049, 1.956, 16.362], [6.714, 9.983, 16.36], [1.379, 5.969, 16.36], [5.382, 11.992, 16.406], [8.059, 7.965, 16.381], [2.716, 3.975, 16.385], [5.385, 4.449, 17.238], [0.027, 0.433, 17.242], [2.7, 8.46, 17.238], [0.034, 3.483, 17.244], [2.696, 11.495, 17.246], [5.376, 7.483, 17.227], [6.055, 1.961, 18.074], [0.688, 9.969, 18.075], [3.386, 5.972, 18.078], [2.04, 1.968, 18.078], [4.706, 9.97, 18.068], [7.383, 5.968, 18.074], [4.048, 3.481, 18.932], [6.716, 11.497, 18.917], [1.363, 7.476, 18.921], [4.044, 0.432, 18.913], [6.717, 8.456, 18.93], [1.372, 4.461, 18.924], [1.365, 11.987, 19.734], [4.043, 7.97, 19.773], [6.722, 3.971, 19.772], [2.704, 9.981, 19.788], [5.384, 5.97, 19.802], [8.056, 1.956, 19.788], [2.713, 2.472, 20.614], [5.388, 10.463, 20.612], [0.038, 6.474, 20.632], [5.37, 1.476, 20.615], [0.024, 9.471, 20.611], [2.7, 5.469, 20.631]]}}], "notes_on_the_results": {"notes": ["in cell 1 the two interfaces together are rich in the semiconductor's anions, as the search could choose among a face's endings and add atoms; a real contact with fewer to draw on could have another barrier", "the search could add or remove atoms at the chemical potentials given, as if from a reservoir, and the interface energy includes what that gained; had the two crystals been their only source, with pure elements left over, the same cells would give 2.00 J/m², or less if those elements reacted in turn"]}, "run_times": ["structure search with the learned potential PET-MAD, 2 runs (190 to 192 atoms): 781 to 840 s each on 16 vCPUs (AMD EPYC).", "r²SCAN relaxation in our DFT code (192 atoms): 426 s on 16 vCPUs (AMD EPYC).", "r²SCAN single point in our DFT code (192 atoms): 219 s on 60 vCPUs (AMD EPYC)."]}